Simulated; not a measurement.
{"formula": "C2HO2Cl3", "space_group": "P2_1/c", "property": "band gap", "method": {"name": "HSE06, without phonons or spin–orbit coupling, but for the values that name the coupling", "program": "dft", "known_error": "In our tests on crystals of molecules or rare-gas atoms, HSE06's gap was 2 to 4.6 eV narrower than our G₀W₀'s and 3.8 narrower than one measured band gap, though 0.3 above one edge of absorption."}, "notes": ["HSE06's band edges were sought on its k-mesh, at points where the ground state's bands lie at or near their edges, and where its own levels pointed to a narrower gap. So a place that symmetry doesn't fix is usually taken from those bands, and is only rough.", "Coordinates of k are in the reciprocal axes of the conventional cell."], "structure": {"cell": {"a": 6.053, "b": 9.479, "c": 10.905, "beta": 119.02}, "sites": [["C", "4e", 0.0559, 0.1364, 0.3963], ["C", "4e", 0.1012, 0.2411, 0.8174], ["H", "4e", 0.2204, 0.0263, 0.562], ["O", "4e", 0.1547, 0.587, 0.1458], ["O", "4e", 0.2603, 0.0999, 0.5084], ["Cl", "4e", 0.1532, 0.0887, 0.924], ["Cl", "4e", 0.1669, 0.7156, 0.848], ["Cl", "4e", 0.3694, 0.2224, 0.2983]], "relaxed_in": "r²SCAN+rVV10", "starting_structure": "a measured one from the Crystallography Open Database"}, "values": {"band_gap_eV": 6.07, "gap_type": "indirect", "valence_top_at": "near k = (0, 0.46, 0)", "conduction_bottom_at": "Γ", "least_direct_gap_eV": 6.1, "least_direct_gap_at": "Γ", "band_gap_with_spin_orbit_eV": 6.06}, "ground_state": {"method": "r²SCAN+rVV10", "program": "dft", "energy_above_hull_meV_per_atom": 101, "band_gap_eV": 4.88, "magnetic_order": "none"}, "notes_on_the_results": {"notes": ["The gap with spin–orbit coupling is HSE06's, less the 0.01 eV that the coupling takes from the gap in r²SCAN on this structure."]}, "run_times": {"this_property": ["HSE06 single point with band energies (32 atoms, 12 k-points, bands at 7 k-points): 37 s on 16 vCPUs (Intel Xeon).", "r²SCAN single point (32 atoms, 20 k-points): 27 s on 4 vCPUs (Intel Xeon).", "r²SCAN single point (32 atoms, 72 k-points): 12 s on 16 vCPUs (Intel Xeon).", "r²SCAN single point with band energies, 3 runs (32 atoms, 20 k-points): from 9 s (bands at 9 k-points) to 29 s (bands at 69 k-points) on 16 vCPUs (Intel Xeon), summing to 52 s.", "r²SCAN+SOC single point with band energies (32 atoms, 20 k-points, with a search for the band edges over many further k-points): 19 s on 16 vCPUs (Intel Xeon).", "Together these used 34 vCPU-minutes.", "Of these, the runs added for a study of the band edges with spin–orbit coupling (methods run: r²SCAN, r²SCAN+SOC) used 24 vCPU-minutes.", "A calculation may also rest on runs that weren't added for it."]}}